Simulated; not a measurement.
{"formula": "TaPd6Cu", "space_group": "P4/mmm", "property": "optical response and colour of a metal", "method": {"name": "r²SCAN", "program": "dft", "known_error": "In our tests on 21 metals, its reflectance near 633 nm missed the measured one by 4 percentage points in the median, but by 19 to 28 in copper, TiN and AuAl₂, and in an earlier test by 38 in VN."}, "notes": ["The spectrum is that of independent particles, without local fields or spin–orbit coupling. The free electrons' damping isn't calculated, but taken as 0.1 eV. The transitions between bands are smeared by 0.1 eV, and their lifetimes, which would smooth peaks and dips, are left out.", "A reflectance is a flat surface's at normal incidence, and the colour is that of its mirror reflection in daylight. They and ε are means over polarisations. The film is free-standing and has that mean ε, and the sunlight is AM1.5G. The sphere is far smaller than the wavelength, and a value for a range is a mean over photon energy.", "The lowest plasmon is taken as the first energy at which ε₁ rises through zero with an ε₂ under 2, or under 5 if that zero is sharp."], "structure": {"cell": {"a": 5.54, "c": 3.837}, "sites": [["Ta", "1a", 0, 0, 0], ["Pd", "2f", 0, 0.5, 0], ["Pd", "4k", 0.2483, 0.2483, 0.5], ["Cu", "1c", 0.5, 0.5, 0]], "relaxed_in": "r²SCAN", "starting_structure": "a guess, made by putting other elements into another crystal's structure, and relaxing or resizing it with learned potentials"}, "values": {"unscreened_plasma_energy_of_free_electrons_eV": 4.22, "polarisation_of_plasmon_and_onset": "none, as they are those of the mean ε", "lowest_plasmon_eV": null, "interband_onset_eV": null, "reflectance_percent": {"450 nm": 64, "550 nm": 63, "633 nm": 60, "650 nm": 61}, "permittivity_at_633_nm": {"ε1": 5.9, "ε2": 35}, "interband_ε2": {"0.5 eV": 36, "0.75 eV": 37, "1 eV": 29, "1.25 eV": 23, "1.5 eV": 33, "2 eV": 35, "3 eV": 19, "5 eV": 5.4}, "colour_CIELAB": {"L*": 84, "a*": -3, "b*": -1, "C*": 3}, "sunlight_absorbed_by_an_opaque_piece_percent": 39, "daylight_through_a_10_nm_film_percent": 11, "width_of_hyperbolic_range_eV": 0.0, "absorption_of_a_small_sphere_in_water_um2_per_um3": {"400 to 700 nm": 9.4, "700 to 1350 nm": 3.5}, "mean_interband_ε2_from_800_to_2500_nm": 31}, "ground_state": {"method": "r²SCAN", "program": "dft", "energy_above_hull_meV_per_atom": 0, "magnetic_order": "none"}, "notes_on_the_results": {"notes": ["The free electrons' plasma energy is 4.22 eV (4.2 across c and 4.3 along c). The mean ε₁ first rises through zero at 0.73 eV, but with an ε₂ of 41 that is too damped to count as a plasmon. The mean ε has no plasmon up to 24 eV.", "Up to 8 eV, the mean ε₂ of the transitions between bands has a local peak of 41 at 1.7 eV. It is already over 1 at 0.3 eV, the lowest energy that is looked at, so no onset is given.", "At 633 nm, depending on the polarisation, it reflects 62% across c and 57% along c, a contrast of 5 points.", "The absorption of a small sphere of it in water has no strong, clear peak between 0.5 and 5 eV, but rises to 98 μm² per μm³ by 5 eV. The sphere's plasmon needs ε₁ near −3.5 and a small ε₂.", "From 0.83 eV to 1.10 eV, ε₁ is negative for one polarisation and positive for another, and that is the widest of several such stretches. But to count as hyperbolic it has to be larger in size than ε₂ in both, and no such range is 0.05 eV wide. Within that stretch it comes nearest at 1.03 eV, where ε is 4.1 + 26i across c and −4.6 + 30i along c."]}, "run_times": {"this_property": ["r²SCAN single point with independent-particle optics (8 atoms, 504 k-points, 252-point k-mesh for the optics, 143 bands, k·p interpolation between the k-points): 1.7 min on 4 vCPUs (AMD EPYC)."]}}